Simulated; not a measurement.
{"formula": "YPS4", "space_group": "P-1", "property": "electronic permittivity and Born charges", "method": {"name": "HSE06 perturbation theory, with the ions held, on the structure from r²SCAN+rVV10", "program": "dft", "known_error": "In our tests of HSE06 on 19 crystals without moments, the electronic permittivity was typically 2% from the measured one, and at worst 35% too low."}, "notes": ["The indices and the reflectance, at normal incidence, hold well below the gap and above the vibrations, and the polarisability is by Clausius and Mossotti's relation. A single permittivity is a mean over directions, and the single index and the reflectance follow from the mean electronic permittivity. The principal indices are listed lowest first, and the birefringence is their spread.", "Tensors have x along a and y in the plane of a and b, and a Born tensor is that of the atom at its site's listed position, with a row for each direction of the field. An element's sites are numbered in the structure's order.", "The structure's stability wasn't tested in HSE06.", "The remaining notes are on the crystal's structure and ground state.", "The gap in r²SCAN+rVV10 is typically 20 to 30% too narrow, by our tests."], "caution": "The crystal's structure or ground state is in some doubt; see the notes after the results.", "values": {"electronic_permittivity": 4.68, "refractive_index": 2.16, "principal_refractive_indices": [1.996, 2.198, 2.286], "birefringence": 0.29, "reflectance_below_the_gap": 0.135, "electronic_polarisability_Å3_per_formula_unit": 18.6, "electronic_permittivity_tensor": [[5.21, 0.01, -0.16], [0.01, 4.82, 0.11], [-0.16, 0.11, 4.02]], "born_charges_e": [{"site": "Y", "mean": 3.26, "tensor": [[4.26, 0.1, -0.12], [-0.07, 3.36, 0.05], [0.14, 0.22, 2.18]]}, {"site": "P", "mean": 2.45, "tensor": [[3.31, 0.04, -0.14], [0.25, 2.45, 0.26], [-0.48, 0.12, 1.59]]}, {"site": "S1", "mean": -1.43, "tensor": [[-1.68, 0.07, 0.07], [0.22, -1.78, -0.2], [0.02, -0.11, -0.83]]}, {"site": "S2", "mean": -1.51, "tensor": [[-1.79, -0.27, 0.22], [-0.43, -2.05, 0.31], [0.16, 0.12, -0.71]]}, {"site": "S3", "mean": -1.47, "tensor": [[-1.92, 0.11, -0.09], [0.05, -1.41, -0.27], [-0.07, -0.24, -1.07]]}, {"site": "S4", "mean": -1.31, "tensor": [[-2.19, -0.05, 0.06], [-0.02, -0.57, -0.15], [0.22, -0.1, -1.16]]}]}, "structure": {"cell": {"a": 6.401, "b": 6.51, "c": 6.852, "alpha": 86.93, "beta": 87.51, "gamma": 84.22}, "sites": [["Y", "2i", 0.2093, 0.2118, 0.0658], ["P", "2i", 0.302, 0.7589, 0.7957], ["S", "2i", 0.0951, 0.0162, 0.7389], ["S", "2i", 0.1168, 0.523, 0.7635], ["S", "2i", 0.3796, 0.7694, 0.085], ["S", "2i", 0.4403, 0.2582, 0.3804]], "relaxed_in": "r²SCAN+rVV10", "starting_structure": "a calculated one from the Alexandria database"}, "ground_state": {"method": "r²SCAN+rVV10", "program": "dft", "energy_above_hull_meV_per_atom": 15, "magnetic_order": "none"}, "notes_on_the_results": {"notes": ["Light that passes straight through the layers has indices of 2.194 and 2.280, which differ by 0.086.", "The remaining notes are on the crystal's structure and ground state.", "The crystal lies 15 meV per atom above another structure of this formula, a measured one (COD 1536859) in space group I4_1/acd."]}, "run_times": {"this_property": ["HSE06 single point (12 atoms, 16 k-points): 10 s on 16 vCPUs (AMD EPYC).", "HSE06 DFPT permittivity and Born charges with their ground state (12 atoms, 16 k-points, further k-points of its own for the field's response): 74 s on 16 vCPUs (AMD EPYC).", "Together these used 22 vCPU-minutes."]}}